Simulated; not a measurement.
{"formula": "LaY3In4", "space_group": "Pmma", "property": "plasma frequency and Fermi velocity", "method": {"name": "r²SCAN", "program": "The DFT code and BoltzTraP2 26.3.1", "known_error": "In our tests on 28 metals, its plasma frequencies missed the measured ones by 13% in the median and were mostly too high, most of all in the magnets Fe and FeSn, at 1.7 and 2.6 times the measured."}, "notes": ["BoltzTraP2 interpolated the bands from 4131 irreducible k-points. The sums over the Fermi surface are at 300 K, without spin–orbit coupling. The plasma frequency is Drude's, unscreened. All electrons are taken to have one mean free path λ, which isn't calculated. Correlations that make electrons heavier are left out.", "These are the figures of the magnetic order that is given, and can change much with that order."], "caution": "The crystal's structure or ground state is in some doubt; see the notes after the results.", "values": {"plasma_frequency_eV": 2.89, "rms_fermi_velocity_1e5_m_per_s": 4.33, "resistivity_times_mean_free_path_1e-16_ohm_m2": 30.5, "lowest_plasma_frequency_eV": 2.74, "highest_plasma_frequency_eV": 3.11, "resistivity_times_mean_free_path_along_best_axis_1e-16_ohm_m2": 26.7, "resistivity_times_mean_free_path_along_worst_axis_1e-16_ohm_m2": 36.9, "spin_polarisation_of_current_percent": -7}, "structure": {"cell": {"a": 10.853, "b": 7.249, "c": 5.586}, "sites": [["La", "2a", 0, 0, 0], ["Y", "2b", 0, 0.5, 0], ["Y", "2e", 0.25, 0, 0.4234], ["Y", "2f", 0.25, 0.5, 0.4096], ["In", "4h", 0, 0.264, 0.5], ["In", "4k", 0.25, 0.2635, 0.9025]], "relaxed_in": "r²SCAN", "starting_structure": "a calculated one from the Alexandria database"}, "ground_state": {"method": "r²SCAN", "program": "dft", "energy_above_hull_meV_per_atom": 30, "magnetic_order": "ferromagnetic", "kind_of_order_is_decided_in_this_method": false}, "notes_on_the_results": {"notes": ["The plasma frequency is 3.11 eV along b, 2.82 along c and 2.74 along a, with a root mean square of 2.89.", "The resistivity times λ is 26.7 × 10⁻¹⁶ Ω m² along b, 29.6 along c and 36.9 along a, with a harmonic mean of 30.5.", "The mean plasma frequency is 1.97 eV for the majority spin and 2.12 eV for the minority spin, which add in squares. In these sums the two spins have 0.22 and 0.25 states per eV and atom, with root-mean-square velocities of 4.34 and 4.33 × 10⁵ m/s. With one relaxation time, the current's spin polarisation is 7%, in favour of the minority spin.", "The remaining notes are on the crystal's structure and ground state.", "The magnetic order is undecided, since the lowest states are too close to rank with confidence. DFT often gives a metal weak moments that the real one lacks, so this one's may not be real."]}, "run_times": {"this_property": ["r²SCAN single point with band energies, 17 runs (16 atoms, 210 k-points, spin-polarised): from 58 s (bands at 42 k-points) to 3.2 min (bands at 688 k-points) on 16 vCPUs (AMD EPYC), summing to 39 min.", "BoltzTraP2, band interpolation and Boltzmann transport, 5 runs (16 atoms): from 3 s (15 bands, 42 irreducible k-points) to 20 s (19 bands, 1,488 irreducible k-points) on 4 vCPUs (AMD EPYC), summing to 40 s.", "BoltzTraP2, band interpolation and Boltzmann transport (16 atoms, 19 bands, 4,131 irreducible k-points): 2.4 min on 32 vCPUs (AMD EPYC).", "Together these used 12 vCPU-hours."]}}